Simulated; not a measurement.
{"formula": "BiCrO3", "space_group": "Pnma", "property": "phonon spectrum", "method": {"name": "harmonic phonons by finite displacements in r²SCAN+U", "program": "Our DFT code for the forces and phonopy 4.13 for the interpolation, with our own scripts for the force constants and sums", "known_error": "In our tests of r²SCAN, 11 of 136 crystals with a measured structure had an imaginary mode, and in 7 crystals whose lowest mode was at 20i to 73i cm⁻¹, VASP's lay within 9 cm⁻¹ of it."}, "notes": ["The force constants are from frozen waves at 8 distinct wavevectors, on a superlattice that is at least 10 Å across.", "The LO–TO splitting is from Born charges and ε∞ found by perturbation theory in our DFT code with PBEsol+U, on the crystal as relaxed in PBEsol+U, with a U of 2.8 eV on Cr, so the longitudinal modes and the highest frequency are less sure than the rest.", "The zone's boundary is listed only where a wave doubles the cell.", "The dispersion's lines are in the reciprocal axes of the conventional cell, and run from Γ up to the wave that doubles the primitive cell. A point with * is interpolated, which is least sure for the lowest branches, and can make a real mode imaginary. At ζ = 0 the longitudinal modes have their shift for that direction.", "A negative frequency is an imaginary one.", "Wavevectors q are in the reciprocal axes of the conventional cell.", "The vibrations are calculated without spin–orbit coupling, which can shift them with such heavy atoms.", "The remaining notes are on the crystal's structure and ground state.", "The measured crystal that matches it was made under high pressure, and may be only metastable at normal pressure.", "In our tests on oxides, the gap in r²SCAN with a U missed measured ones by 0.5 eV on average, and was about as often too wide as too narrow.", "With spin–orbit coupling a gap in r²SCAN+U is usually too narrow, so it needn't be nearer the real one than the gap without.", "r²SCAN+U can choose the wrong magnetic order, or give one to a crystal that really has none."], "caution": "Some of these results are doubtful; see the notes after them.", "structure": {"cell": {"a": 5.574, "b": 7.741, "c": 5.404}, "sites": [["Bi", "4c", 0.0479, 0.25, 0.4921], ["Cr", "4a", 0, 0, 0], ["O", "4c", 0.4764, 0.25, 0.5879], ["O", "8d", 0.2033, 0.5425, 0.6999]], "relaxed_in": "r²SCAN+U (U = 1 eV on Cr)", "starting_structure": "a measured one from the Crystallography Open Database"}, "values": {"has_imaginary_modes": null, "highest_frequency_cm-1": 671, "optical_frequencies_at_gamma_cm-1": [53, 58, 59, 69, 72, 93, 93, 95, 100, 107, 122, 138, 162, 193, 194, 209, 236, 241, 247, 255, 262, 281, 282, 289, 305, 314, 316, 321, 334, 344, 349, 352, 354, 355, 359, 364, 370, 389, 396, 400, 404, 409, 454, 484, 492, 492, 495, 512, 515, 517, 517, 531, 533, 540, 627, 648, 671], "frequencies_at_zone_boundary_cm-1": {"q = (0, 1/2, 1/2)": [-9, -9, 67, 67, 78, 78, 89, 89, 90, 90, 93, 93, 131, 131, 188, 188, 189, 189, 223, 223, 244, 244, 259, 259, 266, 266, 278, 278, 308, 308, 324, 324, 328, 328, 336, 336, 360, 360, 369, 369, 399, 399, 400, 400, 487, 487, 497, 497, 520, 520, 521, 521, 530, 530, 534, 534, 649, 649, 656, 656], "q = (1/2, 0, 0)": [39, 39, 70, 70, 73, 73, 81, 81, 86, 86, 101, 101, 152, 152, 179, 179, 192, 192, 193, 193, 245, 245, 264, 264, 276, 276, 289, 289, 292, 292, 322, 322, 345, 345, 354, 354, 373, 373, 373, 373, 398, 398, 407, 407, 466, 466, 496, 496, 514, 514, 519, 519, 523, 523, 533, 533, 642, 642, 656, 656], "q = (0, 0, 1/2)": [47, 47, 65, 65, 77, 77, 83, 83, 86, 86, 103, 103, 134, 134, 152, 152, 210, 210, 213, 213, 241, 241, 249, 249, 253, 253, 298, 298, 301, 301, 322, 322, 333, 333, 357, 357, 368, 368, 377, 377, 389, 389, 395, 395, 487, 487, 506, 506, 513, 513, 518, 518, 526, 526, 530, 530, 634, 634, 660, 660], "q = (1/2, 1/2, 1/2)": [52, 52, 52, 52, 64, 64, 64, 64, 106, 106, 106, 106, 164, 164, 164, 164, 202, 202, 202, 202, 229, 229, 229, 229, 285, 285, 285, 285, 296, 296, 296, 296, 348, 348, 348, 348, 376, 376, 376, 376, 404, 404, 404, 404, 490, 490, 490, 490, 505, 505, 505, 505, 535, 535, 535, 535, 644, 644, 644, 644], "q = (1/2, 0, 1/2)": [52, 52, 54, 54, 61, 61, 72, 72, 85, 85, 122, 122, 179, 179, 179, 179, 187, 187, 219, 219, 239, 239, 244, 244, 248, 248, 251, 251, 288, 288, 335, 335, 344, 344, 359, 359, 366, 366, 374, 374, 402, 402, 414, 414, 482, 482, 490, 490, 493, 493, 519, 519, 527, 527, 538, 538, 620, 620, 656, 656], "q = (0, 1/2, 0)": [55, 55, 56, 56, 58, 58, 86, 86, 100, 100, 109, 109, 128, 128, 146, 146, 197, 197, 233, 233, 245, 245, 265, 265, 282, 282, 289, 289, 312, 312, 313, 313, 342, 342, 361, 361, 370, 370, 377, 377, 396, 396, 399, 399, 466, 466, 484, 484, 493, 493, 505, 505, 532, 532, 534, 534, 635, 635, 663, 663], "q = (1/2, 1/2, 0)": [56, 56, 56, 56, 74, 74, 74, 74, 101, 101, 101, 101, 174, 174, 174, 174, 188, 188, 188, 188, 262, 262, 262, 262, 282, 282, 282, 282, 319, 319, 319, 319, 338, 338, 338, 338, 370, 370, 370, 370, 394, 394, 394, 394, 483, 483, 483, 483, 519, 519, 519, 519, 530, 530, 530, 530, 654, 654, 654, 654]}, "dispersion_cm-1": {"(ζ, 0, 0)": {"ζ = 0": [0, 0, 0, 53, 58, 59, 69, 72, 93, 95, 97, 100, 107, 138, 162, 193, 194, 194, 209, 236, 241, 247, 257, 262, 281, 282, 289, 305, 314, 316, 321, 344, 349, 352, 354, 355, 359, 364, 370, 389, 396, 399, 400, 404, 414, 454, 484, 492, 495, 512, 513, 515, 517, 531, 533, 540, 619, 627, 648, 671], "ζ = 1/4*": [35, 42, 45, 63, 66, 67, 80, 83, 86, 90, 93, 107, 123, 130, 177, 188, 197, 200, 206, 214, 233, 233, 263, 267, 281, 283, 290, 292, 301, 304, 324, 334, 345, 348, 348, 356, 368, 369, 376, 381, 398, 400, 406, 406, 439, 457, 494, 500, 507, 508, 513, 516, 517, 529, 532, 541, 627, 635, 648, 669], "ζ = 1/2": [39, 39, 70, 70, 73, 73, 81, 81, 86, 86, 101, 101, 152, 152, 179, 179, 192, 192, 193, 193, 245, 245, 264, 264, 276, 276, 289, 289, 292, 292, 322, 322, 345, 345, 354, 354, 373, 373, 373, 373, 398, 398, 407, 407, 466, 466, 496, 496, 514, 514, 519, 519, 523, 523, 533, 533, 642, 642, 656, 656]}, "(0, ζ, 0)": {"ζ = 0": [0, 0, 0, 53, 58, 69, 72, 93, 93, 95, 100, 107, 122, 138, 162, 185, 193, 196, 209, 236, 241, 247, 255, 262, 281, 282, 289, 305, 314, 321, 334, 344, 344, 352, 354, 355, 355, 359, 364, 370, 389, 396, 404, 409, 442, 454, 484, 492, 493, 495, 512, 515, 517, 531, 533, 540, 615, 627, 648, 671], "ζ = 1/4*": [32, 34, 54, 57, 62, 67, 70, 90, 92, 97, 104, 107, 120, 137, 152, 174, 193, 198, 211, 240, 243, 252, 262, 263, 279, 290, 292, 293, 296, 310, 326, 342, 343, 344, 357, 362, 364, 365, 365, 380, 391, 392, 403, 406, 456, 456, 478, 492, 493, 499, 507, 510, 522, 531, 533, 539, 624, 633, 653, 670], "ζ = 1/2": [55, 55, 56, 56, 58, 58, 86, 86, 100, 100, 109, 109, 128, 128, 146, 146, 197, 197, 233, 233, 245, 245, 265, 265, 282, 282, 289, 289, 312, 312, 313, 313, 342, 342, 361, 361, 370, 370, 377, 377, 396, 396, 399, 399, 466, 466, 484, 484, 493, 493, 505, 505, 532, 532, 534, 534, 635, 635, 663, 663]}, "(0, 0, ζ)": {"ζ = 0": [0, 0, 0, 53, 58, 59, 69, 72, 93, 93, 98, 107, 122, 138, 162, 193, 194, 195, 209, 236, 242, 247, 255, 262, 281, 282, 305, 309, 314, 316, 321, 334, 344, 349, 352, 354, 355, 359, 365, 370, 389, 396, 400, 409, 448, 474, 484, 492, 492, 495, 515, 517, 517, 531, 533, 540, 608, 627, 648, 671], "ζ = 1/4*": [35, 45, 55, 58, 65, 72, 77, 86, 88, 94, 94, 104, 118, 131, 168, 177, 202, 206, 207, 226, 238, 240, 241, 257, 267, 279, 281, 296, 315, 316, 330, 336, 340, 344, 345, 352, 365, 365, 368, 374, 387, 393, 397, 400, 470, 481, 496, 499, 501, 507, 515, 516, 517, 529, 532, 540, 617, 638, 645, 671], "ζ = 1/2": [47, 47, 65, 65, 77, 77, 83, 83, 86, 86, 103, 103, 134, 134, 152, 152, 210, 210, 213, 213, 241, 241, 249, 249, 253, 253, 298, 298, 301, 301, 322, 322, 333, 333, 357, 357, 368, 368, 377, 377, 389, 389, 395, 395, 487, 487, 506, 506, 513, 513, 518, 518, 526, 526, 530, 530, 634, 634, 660, 660]}}, "density_of_states": {"bin_width_cm-1": 40, "percent_of_modes": [1, 11, 8, 3, 6, 6, 8, 7, 10, 10, 3, 2, 11, 7, 0, 2, 4], "percent_imaginary": "<0.1"}, "mean_frequency_cm-1": null, "zero_point_energy_meV_per_atom": null, "vibrational_entropy_J_per_K_mol_atoms": null, "isochoric_heat_capacity_J_per_K_mol_atoms": null}, "ground_state": {"method": "r²SCAN+U", "program": "our DFT code", "energy_above_hull_meV_per_atom": 20, "magnetic_order": "antiferromagnetic"}, "notes_on_the_results": {"notes": ["It isn't settled whether any mode is imaginary. The lowest calculated mode is 9i cm⁻¹ at q = (0, 1/2, 1/2). That mode's stiffness is within the calculation's noise of zero. It has 78% of its kinetic energy on Bi and 21% on O. O moves furthest.", "The optical frequencies at Γ are without the shift of the longitudinal modes, which takes none above the highest.", "The sums over the modes don't count as values, since they need every mode to be real, which is in doubt. With every imaginary mode taken as a real one of the same size, the sums over the zone give a mean frequency of 314 cm⁻¹, a zero-point energy of 58.4 meV per atom, and at 298 K an entropy of 22.8 and a heat capacity of 20.1 J/(K·mol of atoms). The lowest gap in the spectrum runs from 541 to 608 cm⁻¹.", "The forces are those of its calculated antiferromagnetic order at 0 K."]}, "run_times": {"this_property": ["Our DFT code, r²SCAN+U single point, 81 runs (spin-polarised): from 23 s (20 atoms, 128 k-points) to 3.7 min (40 atoms, 64 k-points) on 16 vCPUs (AMD EPYC), summing to 2.7 h.", "Our DFT code, PBEsol+U single point (20 atoms, 36 k-points, spin-polarised): 9 s on 4 vCPUs (AMD EPYC).", "Our DFT code, PBEsol+U single point (20 atoms, 180 k-points, spin-polarised): 13 s on 16 vCPUs (AMD EPYC).", "Our DFT code, PBEsol+U relaxation (20 atoms, 36 k-points, spin-polarised, 6 steps): 9 s on 16 vCPUs (AMD EPYC).", "Our DFT code, PBEsol+U single point with band energies, 2 runs (20 atoms, 180 k-points, spin-polarised): 16 s (bands at 25 k-points) and 27 s (bands at 101 k-points) on 16 vCPUs (AMD EPYC).", "Our DFT code, PBEsol+U DFPT permittivity and Born charges with their ground state (20 atoms, 72 k-points, 384-point k-mesh for the field's response in a reduced basis, spin-polarised): 5.3 min on 16 vCPUs (AMD EPYC).", "phonopy, phonon spectrum and thermal properties from given force constants (20 atoms): 3 s on 4 vCPUs (AMD EPYC).", "phonopy, phonon density of states from given force constants (20 atoms): 2 s on 4 vCPUs (AMD EPYC).", "phonopy, phonon dispersion from given force constants (20 atoms): 1 s on 4 vCPUs (AMD EPYC).", "Together these used 45 vCPU-hours."]}}